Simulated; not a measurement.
{"series": "Mg on Ti's site in different crystals", "what_changes": "the host, in order of its band gap", "about": "These values are gathered from the members' own records, and the series may have further members that aren't given here. A pair of members is compared in the methods that have both. The methods disagree on it if two put it in opposite orders, each by more than any stated margin, and it's otherwise too close to tell if one is within that margin. Signs are counted likewise. A percentage is null where the mean size is within the margin. Agreement between methods doesn't show that they're right.", "quantities": [{"quantity": "the donor level, at which it stops being positive, in eV below the conduction-band bottom", "methods_and_checks": ["Each member is one guest atom in a supercell at one k-point, corrected for the cell's size, and usually by a larger cell in r²SCAN, which in narrow gaps has four. With VASP its structures were searched for in PBEsol and relaxed in r²SCAN, with rVV10 where that is named. The hybrids HSE06 and DD-RSH-CAM, in our DFT code, start mainly from those and from each other's, and r²SCAN's levels are set against HSE06's band edges, so the three aren't independent. Spin–orbit coupling is left out. Where an element has several sites, members may be on different ones. A value that isn't settled is left out, and the members' own records have further doubts. On 104 measured levels r²SCAN was 14% of the gap off on average, which passed our mark. It missed on 3d metals on a site and in Ge. On 105 measured levels HSE06 was 13% of the gap off on average, which passed our mark. It missed on 3d metals on a site, on interstitials and in Ge. On 98 measured levels DD-RSH-CAM was 16% of the gap off on average, which passed our mark. It missed on 3d metals on a site, on interstitials, in Ge, on single acceptors, on interstitial hydrogen and on 3d metals. The tests of the method as it's run here weren't blind: the calculation, and our rules for which values count, were refined after results on those cases had been seen, though nothing was fitted to them. In earlier blind tests against measurement, all three passed our mark on hydrogen and missed it on single donors, and r²SCAN passed it on 3d metals and missed it on single acceptors. A level in the gap is never negative, so the tally of signs says nothing here."], "members": [{"member": "PbTiO3 (P4mm)", "note": "None is counted, though there may be one, in r²SCAN and DD-RSH-CAM. It isn't settled in HSE06."}, {"member": "TiO2 (P4_2/mnm)", "note": "None is counted, though there may be one, in each method."}, {"member": "BaTiO3 (P4mm)", "note": "It is (+1/−2) in HSE06. It is (+1/−1) in DD-RSH-CAM. It rests on an O–O bond that is hardly bound to the guest, if at all, in DD-RSH-CAM. None was found in r²SCAN. The host is probably unstable at 0 K.", "HSE06": 2.85, "DD-RSH-CAM": 3.22}, {"member": "SrTiO3 (Pm-3m)", "note": "It is (+2/−2) in r²SCAN. It is (+2/0) in DD-RSH-CAM. None is counted, though there may be one, in HSE06. The host is probably unstable at 0 K. It was also given starting structures that our other runs suggested, which other members may have lacked.", "r²SCAN": 2.88, "DD-RSH-CAM": 3.13}, {"member": "BaTiO3 (R3m)", "note": "None is counted, though there may be one, in r²SCAN."}]}, {"quantity": "the acceptor level, at which it turns negative, in eV above the valence-band top", "methods_and_checks": ["Each member is one guest atom in a supercell at one k-point, corrected for the cell's size, and usually by a larger cell in r²SCAN, which in narrow gaps has four. With VASP its structures were searched for in PBEsol and relaxed in r²SCAN, with rVV10 where that is named. The hybrids HSE06 and DD-RSH-CAM, in our DFT code, start mainly from those and from each other's, and r²SCAN's levels are set against HSE06's band edges, so the three aren't independent. Spin–orbit coupling is left out. Where an element has several sites, members may be on different ones. A value that isn't settled is left out, and the members' own records have further doubts. On 104 measured levels r²SCAN was 14% of the gap off on average, which passed our mark. It missed on 3d metals on a site and in Ge. On 105 measured levels HSE06 was 13% of the gap off on average, which passed our mark. It missed on 3d metals on a site, on interstitials and in Ge. On 98 measured levels DD-RSH-CAM was 16% of the gap off on average, which passed our mark. It missed on 3d metals on a site, on interstitials, in Ge, on single acceptors, on interstitial hydrogen and on 3d metals. The tests of the method as it's run here weren't blind: the calculation, and our rules for which values count, were refined after results on those cases had been seen, though nothing was fitted to them. In earlier blind tests against measurement, all three passed our mark on hydrogen and missed it on single donors, and r²SCAN passed it on 3d metals and missed it on single acceptors. A level in the gap is never negative, so the tally of signs says nothing here."], "members": [{"member": "PbTiO3 (P4mm)", "note": "A spread carrier makes it less sure in DD-RSH-CAM. It isn't settled in r²SCAN and HSE06.", "DD-RSH-CAM": 0.41}, {"member": "TiO2 (P4_2/mnm)", "note": "It is (0/−2) in each method.", "r²SCAN": 0.29, "HSE06": 0.58, "DD-RSH-CAM": 0.94}, {"member": "BaTiO3 (P4mm)", "note": "It is (+1/−2) in HSE06. It is (+1/−1) in DD-RSH-CAM. It rests on an O–O bond that is hardly bound to the guest, if at all, in DD-RSH-CAM. It isn't settled in r²SCAN. The host is probably unstable at 0 K.", "HSE06": 0.5, "DD-RSH-CAM": 1.1}, {"member": "SrTiO3 (Pm-3m)", "note": "It is (+2/−2) in r²SCAN. It is (0/−2) in HSE06 and DD-RSH-CAM. The host is probably unstable at 0 K. It was also given starting structures that our other runs suggested, which other members may have lacked.", "r²SCAN": 0.46, "HSE06": 0.61, "DD-RSH-CAM": 1.16}, {"member": "BaTiO3 (R3m)", "note": "It is (0/−2) in HSE06 and DD-RSH-CAM. It rests on a trapped carrier's orbital in r²SCAN.", "r²SCAN": 0.6, "HSE06": 0.9, "DD-RSH-CAM": 1.52}], "agreement": {"margin": 0.05, "all methods": {"on_each_member's_sign": {"agree": 4, "disagree": 0}, "on_each_pair's_order": {"agree": 4, "disagree": 1, "too_close_to_tell": 1}}, "HSE06 against DD-RSH-CAM": {"on_each_member's_sign": {"agree": 4, "disagree": 0}, "on_each_pair's_order": {"agree": 4, "disagree": 1, "too_close_to_tell": 1}, "mean_difference": -0.532, "mean_absolute_difference_as_percent_of_the_mean_size": 45.1, "mean_absolute_difference_in_changes_between_members_as_percent_of_their_mean_size": 46.1}, "r²SCAN against DD-RSH-CAM": {"on_each_member's_sign": {"agree": 3, "disagree": 0}, "on_each_pair's_order": {"agree": 3, "disagree": 0}, "mean_difference": -0.757, "mean_absolute_difference_as_percent_of_the_mean_size": 62.7, "mean_absolute_difference_in_changes_between_members_as_percent_of_their_mean_size": 46.6}}}, {"quantity": "formation energy from the elements at 0 K, with the Fermi level in mid-gap, in eV", "methods_and_checks": ["The guest comes from its element at 0 K, and any atom that it replaces returns to its own, so no compound limits their chemical potentials. The Fermi level is in the middle of HSE06's gap, and each method has its own lowest charge there. The elements have r²SCAN's structures and magnetic orders in each method, but for weak moments and moves worth under 0.05 eV, and any change that r²SCAN found in a larger supercell is added in each. Unless it's noted otherwise, the r²SCAN and rev-vdW-DF2 values are VASP's, shifted by our DFT code's difference from it on single points in r²SCAN. The HSE06 value comes from the same code and supercells as its levels, with no dispersion forces. The rev-vdW-DF2 value comes from single points in VASP on r²SCAN's structures and spins, at each charge within 0.5 eV of the lowest in r²SCAN. HSE06's and rev-vdW-DF2's formation energies haven't been checked against measurements."], "members": [{"member": "PbTiO3 (P4mm)", "note": "HSE06's value rests on elemental Ti, and a hybrid is poorly suited to a metal with partly filled d bands.", "r²SCAN": 2.88, "HSE06": 3.09, "rev-vdW-DF2": 2.55}, {"member": "TiO2 (P4_2/mnm)", "note": "HSE06's value rests on elemental Ti, and a hybrid is poorly suited to a metal with partly filled d bands.", "r²SCAN": 3.28, "HSE06": 3.6, "rev-vdW-DF2": 2.91}, {"member": "BaTiO3 (P4mm)", "note": "HSE06's value rests on elemental Ti, and a hybrid is poorly suited to a metal with partly filled d bands. The host is probably unstable at 0 K.", "r²SCAN": 3.81, "HSE06": 3.81, "rev-vdW-DF2": 3.51}, {"member": "SrTiO3 (Pm-3m)", "note": "HSE06's value rests on elemental Ti, and a hybrid is poorly suited to a metal with partly filled d bands. The host is probably unstable at 0 K. It was also given starting structures that our other runs suggested, which other members may have lacked.", "r²SCAN": 4.1, "HSE06": 4.22, "rev-vdW-DF2": 3.73}, {"member": "TiO2 (I4_1/amd)", "r²SCAN": 4.5, "rev-vdW-DF2": 4.11}, {"member": "BaTiO3 (R3m)", "note": "HSE06's value rests on elemental Ti, and a hybrid is poorly suited to a metal with partly filled d bands. The shift of VASP's values is 0.26 eV upwards.", "r²SCAN": 3.75, "HSE06": 3.72, "rev-vdW-DF2": 3.43}], "agreement": {"margin": 0.1, "all methods": {"on_each_member's_sign": {"agree": 6, "disagree": 0}, "on_each_pair's_order": {"agree": 14, "disagree": 0, "too_close_to_tell": 1}}, "rev-vdW-DF2 against r²SCAN": {"on_each_member's_sign": {"agree": 6, "disagree": 0}, "on_each_pair's_order": {"agree": 14, "disagree": 0, "too_close_to_tell": 1}, "mean_difference": -0.347, "mean_absolute_difference_as_percent_of_the_mean_size": 9.3, "mean_absolute_difference_in_changes_between_members_as_percent_of_their_mean_size": 6.0}, "HSE06 against r²SCAN": {"on_each_member's_sign": {"agree": 5, "disagree": 0}, "on_each_pair's_order": {"agree": 9, "disagree": 0, "too_close_to_tell": 1}, "mean_difference": 0.124, "mean_absolute_difference_as_percent_of_the_mean_size": 3.8, "mean_absolute_difference_in_changes_between_members_as_percent_of_their_mean_size": 30.6}}}]}